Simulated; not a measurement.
{"formula": "VAsTe4", "space_group": "C2/m", "property": "magnetocrystalline anisotropy and orbital moments", "method": {"name": "r²SCAN with spin–orbit coupling, in the projected form, by second variation, summed by tetrahedra", "program": "dft", "known_error": "On 20 ferromagnetic metals in our tests, given their measured structures and orders, it had the measured easy direction for 16 and the anisotropy constant within a factor of two for 10, but another order can reverse its sign. r²SCAN has no unique form for spins that can tilt. On 60 random magnets with small cells, in the DFT code but with smearing, older PAW data and coarser k-meshes, the spin–orbit part in its multicollinear form, which we trust less, differed from the projected form's by a median of 21%, and had the other sign for 6. In the projected form, second variation came within 10% of self-consistent runs for 56 of the 58 of those that had both."}, "notes": ["The anisotropy is for 0 K, and includes the dipolar energy. We haven't tested the orbital moments against measurements.", "An element's sites are numbered as they come in the structure.", "The remaining notes are on the crystal's structure and ground state.", "r²SCAN+rVV10 can give a metal moments that are too large, or that the real one lacks, and can choose the wrong order."], "caution": "The crystal's structure or ground state is in some doubt; see the notes after the results.", "structure": {"cell": {"a": 13.496, "b": 3.55, "c": 7.125, "beta": 98.47}, "sites": [["V", "2a", 0, 0, 0], ["As", "2d", 0, 0.5, 0.5], ["Te", "4i", 0.1253, 0, 0.3411], ["Te", "4i", 0.3781, 0, 0.1407]], "relaxed_in": "r²SCAN+rVV10", "starting_structure": "a calculated one from the Alexandria database"}, "values": {"anisotropy_constant_MJ_per_m3": 3.36, "anisotropy_energy_meV_per_magnetic_atom": 3.5, "easy_axis": "[103]", "hard_axis": "[−0.97 0 1]", "direction_is_clear_of_the_k_point_error": true, "spin_magnetisation_T": 0.09, "orbital_moments_μB": {"spins along [103]": {"V": 0.001, "As": 0.003, "Te1": -0.015, "Te2": 0.011}, "spins along b": {"V": -0.031, "As": 0.0, "Te1": -0.001, "Te2": 0.022}}}, "ground_state": {"method": "r²SCAN+rVV10", "program": "dft", "energy_above_hull_meV_per_atom": 89, "magnetic_order": "ferromagnetic", "kind_of_order_is_decided_in_this_method": false}, "notes_on_the_results": {"notes": ["Spin–orbit coupling is added to the collinear state by second variation. In r²SCAN the spin moments within atomic spheres are V 1.69, As 0.05, Te1 −0.04, Te2 −0.16 μB.", "The easiest direction is [103]. Spins along b cost 3.55 meV per magnetic atom more, and along [−0.97 0 1], the hardest, 3.95. The barrier between the first two is K = 3.36 MJ/m³, to within about 0.10 from the k-points and how they are summed.", "In meV per magnetic atom, the energy along b less that along [103] is made of +3.35 from spin–orbit coupling in second variation with smearing, +0.21 from removing the smearing and −0.01 from the dipolar fields between the atoms (without a sample's shape). Half the change in each element's spin–orbit energy is V −0.02, As +0.01, Te +3.05. That splits what two elements cause together equally between them, and would add up to the first part if second order were exact.", "Orbital moments are means over a site's atoms, projected on orthogonalised (Löwdin) atomic orbitals, in second variation, and positive where parallel to the atom's spin.", "The anisotropy field 2|K|/M would be 90.8 T and the hardness 22.07, but no field, magnetic hardness or energy product is given as a value where μ₀M is under 0.2 T.", "The dipolar part is summed over the spin density of the run without spin–orbit coupling. It leaves out each atom's field on itself, taking an atom to be all the points that lie nearest to it.", "In its projected form, r²SCAN sees the spin density only along the direction that is being tested, so a tilt of the spins away from that direction has no exchange field.", "The finest k-mesh has 7,290 points. The directions' energies are summed on it by tetrahedra, which have no smearing but converge more slowly with the k-mesh. The density, the spin and orbital moments and the elements' shares have a Gaussian smearing of 0.1 eV. The PAW data and the cutoff, of 429 eV, are the defaults of the DFT code.", "The remaining notes are on the crystal's structure and ground state.", "The magnetic order is undecided, since the lowest states are too close to rank with confidence."]}, "run_times": {"this_property": ["r²SCAN single point (6 atoms, 270 k-points, spin-polarised): 18 s on 4 vCPUs (Intel Xeon).", "NumPy and SciPy, dipolar sum over the spin density: 3 s on 4 vCPUs (Intel Xeon).", "r²SCAN single point with force-theorem magnetic anisotropy, continued from the converged state, 2 runs (6 atoms, 270 k-points, spin-polarised): 2.7 min (2,160-point k-mesh for the non-self-consistent bands) and 6.3 min (7,290-point k-mesh for the non-self-consistent bands) on 4 vCPUs (Intel Xeon).", "Together these used 38 vCPU-minutes."]}}